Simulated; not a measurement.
{"film": "amorphous In–Ga–Zn oxide (In:Ga:Zn = 2:3:1)", "defect": "one added H", "method": "Plane-wave PAW DFT in VASP 6.6.1, with the potentials In_d, Ga_d_GW, Zn, O and H, at 450 eV, in a periodic amorphous cell of about 72 metal atoms, made self-consistent at the one k-point (¼, ¼, ¼). Each run begins with a rough one in PBEsol, which in a charged cell gives a BRMIX warning, as it starts from neutral atoms. Every run is a single point at a structure that r²SCAN relaxed in our DFT code, in a cell that a learned potential had quenched. A defect's structure is a minimum from a search about one site. It needn't be the lowest there, nor its charge the stable one. The cell has one defect for about 100 O, and a uniform background cancels any charge. Its O are matched to the perfect film's by the least movement, which also names any vacant site, and a distance from the defect is from the nearest of that site and its H. r²SCAN and LAK are meta-GGAs, and HSE06 is a screened hybrid. A shift is a core electron's binding energy, as XPS sees it, less its element's mean in the perfect cell. An initial-state shift has no hole, and is that of the depth of r²SCAN's 1s level, for the metals too. A shift with the hole comes from the cost in total energy of taking an electron from one atom's O 1s, In 3d, Ga 2p or Zn 2p shell and out of the cell, while the valence electrons relax, without spin, and the atoms and the other core electrons are held. That cost less the 1s level's depth is set against its mean over eight O, or two atoms of that metal, drawn at random from the perfect cell, and the difference is added to the initial-state shift. A defect's cell is aligned with the perfect one on the levels of the half of the atoms that lie furthest from the defect. The atoms described are any hydroxyl's O, the nearest metal to any H on metal and, where electrons are trapped, the nearby metal or pair of metals whose spheres gain most s electrons in r²SCAN. Beside an H, those must also match the metals that hold the electrons in our DFT code. If that leaves no O or no metal, the most changed one is added, which is that within 4 Å whose 1s level the defect moves most, up or down. In, Ga and Zn count as bonded to O within 2.65, 2.35 and 2.5 Å, and to H within 2.45, 2.2 and 2.25, and H to O within 1.3.", "film's_making": "The film is modelled by 8 cubic, periodic and stoichiometric cells of 174 atoms, with no surface and no hydrogen of their own. A learned potential cooled each from a melt, at 10 K/ps from 1,900 to 700 K, at no pressure. r²SCAN relaxed the cells to zero pressure, though a cube keeps a shear stress of about 1 GPa, and aged them: it put a vacancy (neutral, and +2) or a proton at each O, or a hydride beside each metal atom, relaxed, undid that and relaxed again, and kept any form that was over 0.04 eV lower with no O–O or metal–metal bond. A wider search can still find lower ones. A sputtered or ALD film isn't made so, and its structure may differ.", "known_errors": "An initial-state shift can have the wrong sign beside a defect: in our first 450 or so defects, r²SCAN's hole added 0.4 to 1.0 eV at a hydroxyl, and took 0.3 to 1.0 eV from a metal with trapped electrons, 0.2 ± 0.1 from a hydride's metal and 0.1 ± 0.2 from an O beside a vacancy. Beside a charged defect that was alone, with no free carriers, the shifts would be roughly 0.2 eV higher for each positive charge and lower for each negative one, which can be 100% of them, and that isn't added. The few drawn atoms leave the zero of the shifts with a hole unsure by about 0.04 eV, or 8% of a shift of 0.5 eV. In five defects' cells, a cutoff of 600 eV or four k-points moved r²SCAN's shifts by at most 0.01 eV, or 2% of their mean size. Between gases, such shifts were within about 5% of those of PySCF with all electrons, though each metal had only two or three gases. No larger cell was tried, and no second code has repeated a film.", "lab_check": "Against hydroxyls' measured O 1s shifts in eight crystalline hydroxides and oxyhydroxides, r²SCAN's were 14% (0.16 eV) off on average, mostly too small, which passes our bar of 25%. LAK's and HSE06's were 12% off. In amorphous InGaZnO₄, ZnGa₂O₄ and ZnAl₂O₄, seven separations of O 1s from a metal's line, less the same in that metal's own oxide, were 92% (0.23 eV) off in r²SCAN, which misses that bar, though the sources themselves scatter by 0.1 to 0.3 eV. The shifts of metal–metal bonds in GaSe and InSe had the right sign and were 33% too small, but are too few for a test. No shift at a vacancy or a hydride was checked.", "series": "XPS shifts: added H atoms in amorphous In–Ga–Zn oxide (In:Ga:Zn = 2:3:1)", "cell": {"name": "cell 5, site 98", "atoms_with_no_defect": "In24 Ga36 Zn12 O102", "side_Å": 12.95, "film's_density_g/cm³": 5.81}, "charge": "+1", "hydrogen_is": "a hydroxyl", "atoms_within_4_Å_of_the_defect_or_described_below,_by_their_numbers_in_this_cell,_xyz_in_Å": "H 174: 0.00 0.00 0.00; O 124: -0.09 0.17 -0.95; O 112: 1.29 -0.81 1.56; O 131: -0.54 1.82 1.43; O 164: -1.32 -1.94 0.47; Zn 70: 1.65 1.23 -1.40; In 0: -0.69 -1.86 -1.80; Zn 64: -0.43 -1.40 2.26; In 16: -1.72 1.61 -1.45; O 98: 1.23 -2.49 -1.16; Ga 56: 2.58 0.49 1.59; O 117: -3.00 0.62 0.36; O 128: 3.12 0.46 -0.16; O 87: -1.24 0.07 3.11; Ga 34: -2.34 1.27 2.03; In 3: 2.16 -2.50 0.66; O 95: 0.20 2.45 -2.37; Ga 40: -3.14 -1.40 0.18; O 81: -2.15 0.02 -2.86; O 88: 2.02 3.01 -0.46; In 7: 0.26 1.65 3.38; O 144: -1.34 3.52 -0.43; O 123: 2.22 2.12 2.40; Zn 67: -0.93 -3.73 1.10", "about_this_form": ["The film doesn't go back once this defect is undone, so its changes include a lasting rearrangement."], "atoms": [{"line": "O 1s of atom 124", "is": "a hydroxyl's O", "neighbours_(and_how_many_O_each_metal_has)": "Zn at 2.08 Å (5 O), In at 2.23 Å (6 O), In at 2.28 Å (7 O); H at 0.973 Å", "from_the_defect_Å": 0.97, "in_the_perfect_film": "Zn at 2.00 Å (5 O), Zn at 2.02 Å (5 O), In at 2.14 Å (6 O), In at 2.21 Å (6 O)", "moved_from_there_Å": 0.11, "initial-state_shift_in_r²SCAN_eV": 0.54, "of_which_the_change_from_the_perfect_film_eV": 0.95, "shift_with_the_hole_eV": {"r²SCAN": 1.0, "LAK": 1.12, "HSE06": 1.0}}, {"line": "Zn 2p of atom 64", "is": "the most changed metal within 4 Å", "neighbours": "O at 1.88, 1.94, 1.97 and 2.07 Å; nearest metal Zn at 2.65 Å", "from_the_defect_Å": 2.69, "in_the_perfect_film": "O at 1.92, 2.00, 2.01, 2.10 and 2.17 Å; nearest metal Ga at 2.81 Å", "moved_from_there_Å": 1.7, "initial-state_shift_in_r²SCAN_eV": -0.13, "of_which_the_change_from_the_perfect_film_eV": 0.47, "shift_with_the_hole_eV": {"r²SCAN": -0.23, "LAK": -0.26, "HSE06": -0.25}}], "other_atoms_within_4_Å": {"columns": "the atom (and its neighbours), its distance from the defect in Å, its initial-state shift in r²SCAN, and the change in that from the perfect film, in eV", "rows": ["O 112 (InGaZn) 2.18 -0.08 0.15", "O 131 (InGa2, was InGa2Zn) 2.38 -0.70 -0.20", "O 164 (InGaZn2) 2.39 0.19 0.09", "Zn 70 (5 O) 2.48 -0.34 0.01", "In 0 (7 O, was 6 O) 2.68 0.22 0.19", "In 16 (6 O) 2.77 0.32 0.19", "O 98 (In3) 3.01 -0.57 0.04", "Ga 56 (4 O) 3.07 -0.11 0.06", "O 117 (InGa3) 3.08 0.93 0.13", "O 128 (Ga2Zn) 3.16 0.02 0.01", "O 87 (In2GaZn) 3.35 -0.22 0.33", "Ga 34 (5 O) 3.35 0.14 0.02", "In 3 (5 O) 3.38 -0.13 0.06", "O 95 (InGa2Zn) 3.41 -0.55 0.08", "Ga 40 (5 O) 3.44 0.27 0.05", "O 81 (In4, was In3) 3.58 -0.20 0.24", "O 88 (InGaZn) 3.65 -0.78 0.01", "In 7 (6 O) 3.77 -0.21 -0.12", "O 144 (InGa2Zn) 3.79 0.01 0.00", "O 123 (In2GaZn) 3.89 0.12 -0.11", "Zn 67 (4 O) 4.00 0.33 0.31"]}, "initial-state_shifts_in_r²SCAN_of_the_cell's_101_O_other_than_a_hydroxyl's": {"mean_change_from_the_perfect_film_of_the_12_within_4_Å_eV": 0.06, "greatest_eV": {"here": 0.94, "at_the_same_sites_in_the_perfect_film": 1.01}, "number_over_+0.8_eV": {"here": 2, "at_the_same_sites_in_the_perfect_film": 2}}, "rough_addition_to_the_shifts_beside_the_defect_if_it_were_alone,_with_no_background_or_free_carriers,_as_a_point_charge_in_the_film's_calculated_static_permittivity_eV": 0.2, "mean_seconds_for_one_hole_on_16_vCPUs,_with_the_last_two_starting_from_r²SCAN's_orbitals": {"the start in PBEsol": 314, "r²SCAN": 392, "LAK": 399, "HSE06": 2914}, "run_times": ["r²SCAN ground state, with core levels and field gradients, in VASP, 2 runs (174 to 175 atoms): 502 to 768 s each on 16 vCPUs (Intel Xeon).", "single points with a core hole in r²SCAN, then LAK, then HSE06, in VASP, 2 runs (175 atoms): 3,746 to 4,294 s each on 16 vCPUs (Intel Xeon).", "LAK ground state, with core levels and field gradients, in VASP (175 atoms): 710 s on 16 vCPUs (AMD EPYC).", "HSE06 ground state, with core levels and field gradients, in VASP (175 atoms): 3,294 s on 16 vCPUs (AMD EPYC)."]}